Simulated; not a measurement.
{"formula": "Ca2NpVO6", "space_group": "P2_1/c", "property": "magnetic ground state among collinear orders", "method": {"name": "r²SCAN+U (U = 1 eV on Np and 1 eV on V)", "program": "dft", "known_error": "On oxides and halides with a U in our tests, it told rightly whether a magnet has a net moment or is an antiferromagnet in 158 of 184, missed measured ordered moments by 0.3 μB on average, and gave an order to 10 of 11 that really have none."}, "notes": ["The moments are spins alone, and a site's is that within a sphere whose radius is about 0.4 of its atom's shortest bond.", "A label such as O1 counts that element's sites, in the structure's order.", "The values with spin–orbit coupling rest on a further run, with no atom moved and the spins started along c. All the others leave it out. A small change in an actinide's spin doesn't show that the coupling matters little.", "The moments on neptunium are the spins alone, without the orbital moment, which opposes the spin and is usually as large or larger. The real moments on neptunium, and their order, may be quite different, or they may vanish.", "In our tests on oxides, the gap in r²SCAN with a U missed measured ones by 0.5 eV on average, and was about as often too wide as too narrow."], "caution": "Some of these results are doubtful; see the notes after them.", "values": {"magnetic_order": "ferromagnetic", "kind_of_order_is_decided_in_this_method": true, "net_moment_μB_per_formula_unit": 4.0, "magnetisation_T": 0.37, "site_moments_μB": {"Np": 1.9, "V": 1.47, "O1": -0.04, "O2": -0.06}, "with_spin_orbit": {"sizes_of_spin_moments_μB": {"Np": 1.76, "V": 1.48}, "net_spin_moment_μB_per_formula_unit": 3.88}, "without_it_on_the_same_k_points": {"sizes_of_spin_moments_μB": {"Np": 1.9, "V": 1.47}, "net_spin_moment_μB_per_formula_unit": 4.0}, "list_of_orders": [{"order": "parallel spins", "energy_meV_per_magnetic_atom": 0}, {"order": "spins opposed in half of the Np–V pairs at 3.98 Å, none at 3.99 Å and none of the Np–Np pairs at 5.56 Å", "energy_meV_per_magnetic_atom": 5.0}, {"order": "spins opposed in all of the Np–V pairs at 3.98 Å, none at 3.99 Å and none of the Np–Np pairs at 5.56 Å", "energy_meV_per_magnetic_atom": 9.0}, {"order": "Np opposed to V (spins opposed in all of the Np–V pairs at 3.98 Å, all at 3.99 Å and none of the Np–Np pairs at 5.56 Å)", "energy_meV_per_magnetic_atom": 42}]}, "structure": {"cell": {"a": 5.559, "b": 5.728, "c": 9.676, "beta": 124.73}, "sites": [["Ca", "4e", 0.2653, 0.0516, 0.7508], ["Np", "2a", 0, 0, 0], ["V", "2d", 0.5, 0, 0.5], ["O", "4e", 0.1556, 0.0422, 0.2612], ["O", "4e", 0.2534, 0.7015, 0.0544], ["O", "4e", 0.3721, 0.2129, 0.0583]], "relaxed_in": "r²SCAN+U (U = 1 eV on Np and 1 eV on V)", "starting_structure": "a calculated one from the Alexandria database"}, "ground_state": {"method": "r²SCAN+U", "program": "dft", "energy_above_hull_meV_per_atom": 87}, "notes_on_the_results": {"notes": ["By their coarse meshes of k-points, the list's energies can be several meV off.", "The pairs that O bridges at over 140° are Np–O–V at 3.98 Å (145°) and 3.99 Å (146 to 147°).", "This is the lowest state found from 18 collinear starts. The list's distances and energies, per Np or V atom, are from rougher runs with fewer k-points, on the structure relaxed from parallel spins. With the two compared states relaxed and with the full k-points, the best other state of short period (spins opposed in all of the Np–V pairs at 3.98 Å, none at 3.99 Å and none of Np–Np at 5.56 Å) lies 8.6 meV per Np or V atom higher. An order that turns over less often, as with two layers up and two down, or unevenly, as with one spin in four, lies closer to parallel spins, at +4.8 meV per Np or V atom with the full k-points, but isn't counted as the best other state. The list leaves out further states, from +16.4 up.", "The electrons with a U may settle in several states, and this is the lowest that a search found in this cell."]}}